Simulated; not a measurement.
{"formula": "BaNi4As3", "space_group": "P4/mmm", "property": "plasma frequency and Fermi velocity", "method": {"name": "r²SCAN", "program": "The DFT code and BoltzTraP2 26.3.1", "known_error": "In our tests on 28 metals, its plasma frequencies missed the measured ones by 13% in the median and were mostly too high, most of all in the magnets Fe and FeSn, at 1.7 and 2.6 times the measured."}, "notes": ["BoltzTraP2 interpolated the bands from 147 irreducible k-points. The sums over the Fermi surface are at 300 K, without spin–orbit coupling. The plasma frequency is Drude's, unscreened. All electrons are taken to have one mean free path λ, which isn't calculated. Correlations that make electrons heavier are left out."], "structure": {"cell": {"a": 3.882, "c": 9.256}, "sites": [["Ba", "1a", 0, 0, 0], ["Ni", "4i", 0, 0.5, 0.3541], ["As", "1b", 0, 0, 0.5], ["As", "2h", 0.5, 0.5, 0.2148]], "relaxed_in": "r²SCAN", "starting_structure": "a calculated one from the Alexandria database"}, "values": {"plasma_frequency_eV": 4.11, "rms_fermi_velocity_1e5_m_per_s": 4.31, "resistivity_times_mean_free_path_1e-16_ohm_m2": 12.9, "lowest_plasma_frequency_eV": 1.64, "highest_plasma_frequency_eV": 4.89, "resistivity_times_mean_free_path_along_best_axis_1e-16_ohm_m2": 9.12, "resistivity_times_mean_free_path_along_worst_axis_1e-16_ohm_m2": 74.4}, "ground_state": {"method": "r²SCAN", "program": "dft", "energy_above_hull_meV_per_atom": 53, "magnetic_order": "none"}, "notes_on_the_results": {"notes": ["The plasma frequency is 4.89 eV in the ab plane and 1.64 along c, with a root mean square of 4.11. On their own k-mesh, these sums have 0.61 states per eV and atom at the Fermi level.", "The resistivity times λ is 9.12 × 10⁻¹⁶ Ω m² in the ab plane and 74.4 along c, with a harmonic mean of 12.9."]}, "run_times": {"this_property": ["r²SCAN single point with band energies, 2 runs (8 atoms, 294 k-points): 15 s (bands at 147 k-points) and 21 s (bands at 72 k-points) on 4 vCPUs (AMD EPYC).", "r²SCAN single point with band energies (8 atoms, 294 k-points, bands at 320 k-points): 10 s on 16 vCPUs (AMD EPYC).", "BoltzTraP2, band interpolation and Boltzmann transport, 2 runs (8 atoms, 7 bands): 3 s (72 irreducible k-points) and 4 s (147 irreducible k-points) on 4 vCPUs (AMD EPYC).", "Together these used 5.5 vCPU-minutes."]}}